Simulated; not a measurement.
{"formula": "Rb3Ac2BiS6", "space_group": "C2/m", "property": "point defect", "of": {"defect": "F on S's site", "site": ["S", "8j", 0.2295, 0.3391, 0.7059]}, "method": {"name": "r²SCAN+rVV10 supercell at one k-point, searched from several starting structures in PBEsol, corrected for its size, and set against HSE06's band edges", "program": "VASP 6.6.1, with our DFT code for the band edges and the permittivity, and pydefect 0.10.1 for the correction", "known_error": "Twenty donors' levels were 0.15 eV from measured ones on average, but the seven deeper than 0.1 eV were 0.4 off and the worst 1.4; formation energies were 0.5 eV off for Schottky and Frenkel pairs, nearly all in halides, and a like calculation of neutral oxygen vacancies was 0.8 eV off."}, "notes": ["Charges from +1 to −1 were calculated, in a supercell of 48 atoms whose images lie 11.8 Å apart. There, at one mean-value k-point, away from Γ, VASP relaxed 13 defect structures with PBEsol, and then, with r²SCAN+rVV10, the best at each charge that the defect held. A relaxation stops, often at its first step in the second functional, once it is predicted to gain under 4 meV more in the first or 8 meV in the second, and that gain is counted. One that runs out of steps may have up to 50 meV left. The size correction (after Kumagai and Oba) uses a static permittivity of 9 to 22 by axis. Of two sites it is on the one that is lowest at a charge of +1, by 0.01 eV in PBEsol. Its other charges were started only there, and on another site its levels may differ.", "The remaining notes are on the crystal's structure and ground state.", "Without spin–orbit coupling, the gap in r²SCAN+rVV10 of a compound of Pb, Bi or Po can be far wider than the real one, as it is in PbTe and Bi₂Te₃.", "With spin–orbit coupling a gap in r²SCAN+rVV10 is usually too narrow, so it needn't be nearer the real one than the gap without."], "caution": "Some of these results are doubtful; see the notes after them.", "structure": {"cell": {"a": 7.508, "b": 13.004, "c": 8.04, "beta": 108.14}, "sites": [["Rb", "2a", 0, 0, 0], ["Rb", "4g", 0, 0.3337, 0], ["Bi", "2d", 0, 0.5, 0.5], ["Ac", "4h", 0, 0.1667, 0.5], ["S", "4i", 0.2467, 0, 0.7055], ["S", "8j", 0.2295, 0.3391, 0.7059]], "relaxed_in": "r²SCAN+rVV10", "starting_structure": "a calculated one from the Alexandria database"}, "values": {"host_band_gap_eV": 3.76, "stable_charges": [1, 0, -1], "transition_levels": [{"charges": "+1/0", "above_valence_band_eV": 2.46, "below_conduction_band_eV": 1.3}, {"charges": "0/-1", "above_valence_band_eV": 2.5, "below_conduction_band_eV": 1.26}], "formation_energy_with_fermi_level_at_valence_band_top_eV": {"+1": -0.78, "0": 1.68, "-1": 4.18}, "formation_energy_with_fermi_level_in_mid_gap_eV": 1.1, "growth_for_these_energies": {"favours_the_defect": "most", "chemical_potentials_from_elements_at_0_K_eV": {"F": -4.58, "S": -1.08}, "in_equilibrium_with": ["elemental Bi", "solid RbAcS₂ (structure by analogy)", "solid RbBiS₂ from the Materials Project", "solid AcSF (structure by analogy)", "solid Rb₃BiS₃ (structure by analogy)"]}, "unpaired_electrons": {"+1": 0, "0": 1, "-1": 0}, "capture_of_a_carrier": {"charge_before": 0, "captures": "hole", "zero_phonon_line_eV": 2.46, "relaxation_energy_eV": 1.13, "mean_phonon_energy_meV": 18, "huang_rhys_factor": 63.2, "classical_barrier_to_nonradiative_capture_eV": 0.39, "emission_peak_if_radiative_eV": 1.32, "emission_width_at_300_K_eV": 0.58}}, "ground_state": {"method": "r²SCAN+rVV10", "program": "our DFT code", "energy_above_hull_meV_per_atom": 3, "magnetic_order": "none"}, "notes_on_the_results": {"notes": ["Aligned by the mean electrostatic potential, HSE06's valence-band top lies 0.28 eV below r²SCAN+rVV10's, and its conduction-band bottom 0.22 eV above r²SCAN+rVV10's, whose gap is 3.26 eV with the supercell's settings. These values leave out spin–orbit coupling, which narrows the ground state's gap by 0.53 eV. Unless it is said below, a deep level stays put while those edges move, so its depth changes by that edge's shift.", "At a charge of +1, it has 2 Ac at 2.53 Å and 1 Rb at 3.13 Å, where S had 1 Bi at 2.88 Å, 2 Ac at 2.99 Å and 3 Rb at 3.33 to 3.43 Å (of which 2 Rb are now 3.87 Å away and 1 Bi is now 3.63 Å away), and lies 0.8 Å off the site. At a charge of 0, with one unpaired electron and 69% of the atoms' spin on one Bi, it has 2 Ac at 2.51 Å and 1 Rb at 2.89 Å, where S had 1 Bi at 2.88 Å, 2 Ac at 2.99 Å and 3 Rb at 3.33 to 3.43 Å (of which 2 Rb are now 3.91 Å away and 1 Bi is now 3.65 Å away), and lies 1.0 Å off the site. At a charge of −1, it has 2 Ac at 2.50 Å and 1 Rb at 2.72 Å, where S had 1 Bi at 2.88 Å, 2 Ac at 2.99 Å and 3 Rb at 3.33 to 3.43 Å (of which 2 Rb are now 3.96 Å away and 1 Bi is now 3.77 Å away), and lies 1.3 Å off the site.", "These energies put the crystal 3 meV per atom above its competing phases of other formulas, which is within the functional's error, so it is taken as level with them, which narrows the chemical potentials' range or fixes them.", "At a charge of 0 the defect can capture a hole from the valence-band top, which frees 2.46 eV. The atoms then move, by 5.8 amu^½ Å in mass-weighted distance, and give 1.13 eV to phonons, so the emission peaks at 1.32 eV. Of that relaxation, 0.19 eV is the correction for the cell's size, mostly for the ions' polarisation beyond it. The motion and its forces are only those within the cell. By the forces that set off that motion, the phonons' mean energy is 18 meV, and so the Huang–Rhys factor is 63. That makes the band 0.34 eV wide at half its height in the cold, and 0.58 eV at 300 K. The two states' parabolas cross 0.39 eV up, which is the classical barrier to capture without light. Any error in HSE06's gap passes into these energies. Stiff modes rule the phonons' mean energy, so the Huang–Rhys factor is a lower bound. The hole is taken from its band's edge, though by this method it first traps itself in this crystal, by 0.32 eV, which would lower the zero-phonon line by as much. In our tests in GaN, this method's emission peaks were 0.15 to 0.9 eV too low.", "F₂ is taken as no richer than at 1000 K and 1 bar, and all else is at 0 K. With the Fermi level less than 0.78 eV above the valence-band top its energy is below zero, so it would form until it had pushed the Fermi level back.", "The charge 0 is stable by only 0.02 eV, which is within this method's error, so it may not be stable at all. Only the nearest neighbours are listed, so longer bonds may be left out. In such a compound of Bi, HSE06's gap may be too wide as well as too narrow, and the levels' depths err with it. The edges' error also passes into the formation energies of charged states, and of those with a shallow or localised carrier."]}, "run_times": {"this_property": ["Our DFT code, r²SCAN single point, 2 runs (12 atoms): 9 s (3×3×3 k-mesh) and 23 s (5×5×5 k-mesh) on 4 vCPUs (AMD EPYC).", "Our DFT code, r²SCAN single point with band energies, 3 runs (12 atoms, 3×3×3 k-mesh): from 13 s (bands at 75 k-points) to 14 s (bands at 78 k-points) on 16 vCPUs (AMD EPYC), summing to 40 s.", "Our DFT code, r²SCAN single point with band energies (12 atoms, 63 k-points, bands at 4 k-points): 28 s on 4 vCPUs (AMD EPYC).", "Our DFT code, HSE06 single point with band energies (12 atoms, 18 k-points, bands at 6 k-points): 3.9 min on 16 vCPUs (AMD EPYC).", "Our DFT code, r²SCAN DFPT Γ-point phonons, permittivity and Born charges with their ground state (12 atoms, 3×3×3 k-mesh, 4×4×4 k-mesh for the field's response in a reduced basis, 384-point k-mesh for the sum of the electric susceptibility): 3.8 min on 16 vCPUs (AMD EPYC).", "pydefect, finite-size charge corrections, 14 runs: 2 s each on 4 vCPUs, summing to 28 s.", "Its runs, timed or not, include those on the perfect crystal, and any on an element, but not those behind its hull of competing phases."]}}